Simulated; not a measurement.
{"formula": "Sr6Ti3MoO14", "space_group": "Pmm2", "property": "altermagnetism and spin splitting", "method": {"name": "r²SCAN+U (U = 1.4 eV on Ti and 2.7 eV on Mo)", "program": "dft", "known_error": "Its classing of a given order agreed with a second analysis for all 137 antiferromagnets in our tests, so it is as sure as the calculated order and structure."}, "notes": ["These values belong to the calculated collinear order, which may well not be the real one, and another order would have others.", "The remaining notes are on the crystal's structure and ground state.", "r²SCAN+U can choose the wrong magnetic order, or give one to a crystal that really has none.", "With a U, an order of the d orbitals can distort a crystal far more than it really does."], "caution": "The crystal's structure or ground state is in some doubt; see the notes after the results.", "values": {"is_altermagnet": false, "largest_spin_moment_within_a_sphere_μB": 0.99}, "structure": {"cell": {"a": 3.903, "b": 3.94, "c": 20.499}, "sites": [["Sr", "1a", 0, 0, 0], ["Sr", "1a", 0, 0, 0.1816], ["Sr", "1a", 0, 0, 0.3758], ["Sr", "1d", 0.5, 0.5, 0.5049], ["Sr", "1d", 0.5, 0.5, 0.6875], ["Sr", "1d", 0.5, 0.5, 0.8701], ["Ti", "1a", 0, 0, 0.5909], ["Ti", "1a", 0, 0, 0.7842], ["Ti", "1d", 0.5, 0.5, 0.0865], ["Mo", "1d", 0.5, 0.5, 0.284], ["O", "1a", 0, 0, 0.4958], ["O", "1a", 0, 0, 0.6877], ["O", "1a", 0, 0, 0.8795], ["O", "1b", 0, 0.5, 0.0881], ["O", "1b", 0, 0.5, 0.2834], ["O", "1b", 0, 0.5, 0.5924], ["O", "1b", 0, 0.5, 0.7829], ["O", "1c", 0.5, 0, 0.0876], ["O", "1c", 0.5, 0, 0.2834], ["O", "1c", 0.5, 0, 0.5924], ["O", "1c", 0.5, 0, 0.783], ["O", "1d", 0.5, 0.5, 0.1825], ["O", "1d", 0.5, 0.5, 0.3857], ["O", "1d", 0.5, 0.5, 0.9912]], "relaxed_in": "r²SCAN+U (U = 1.4 eV on Ti and 2.7 eV on Mo)", "starting_structure": "a guess, made by putting other elements into another crystal's structure, and relaxing or resizing it with learned potentials"}, "ground_state": {"method": "r²SCAN+U", "program": "dft", "energy_above_hull_meV_per_atom": 7, "magnetic_order": "antiferromagnetic", "kind_of_order_is_decided_in_this_method": false}, "notes_on_the_results": {"notes": ["In the calculated order, spins are parallel out to 3.90 Å, and opposed in all of the Mo–Mo pairs at 3.94 Å and in all at 5.55 Å. The real crystal's pattern can be another.", "It isn't an altermagnet, since a translation takes one spin's atoms to the other's, which makes the two spins' bands the same at every k-point. None of the orders that were searched is one.", "The remaining notes are on the crystal's structure and ground state.", "The crystal's structure is within 0.1 Å of space group P4mm.", "The crystal's relaxation began in space group P4mm with 24 atoms in the primitive cell, and didn't keep that symmetry.", "The magnetic order is undecided, since the states that were compared may fill their orbitals differently.", "The ground state's Fermi level lies about 1.2 eV above a gap of about 0.8 eV, with 4 electrons between them for every 48 atoms.", "The crystal comes out as a metal with its U, which suits insulators: a U favours moments, and an order of charges or orbitals that would open a gap can be missed."]}}